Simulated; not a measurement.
{"formula": "Ge4Se3S", "space_group": "P-1", "property": "a dopant's or impurity's charge states, levels and formation energy", "of": {"defect": "interstitial K"}, "series": ["Guests between the atoms in Ge4Se3S (P-1)", "K between the atoms in different crystals"], "results": {"r²SCAN+rVV10": {"method": {"name": "r²SCAN+rVV10 supercell at one k-point, searched from several starting structures in PBEsol, corrected for its size, and set against HSE06's band edges", "program": "VASP 6.6.1 for the supercells and the alignment of the band edges, and our DFT code for the host's permittivities, gap in HSE06 and competing phases, with our own scripts for the search, the relaxations and the size correction", "known_error": "As it's run here, against 10 measured levels of interstitials (all in Si or Ge), this method was 0.08 eV off on average, or 7% of the gap (18% at worst), where guessing mid-gap is 27% off. Any that it didn't find in the gap (2) count as at its edge. That passed our mark. The tests of the method as it's run here weren't blind: the calculation, and our rules for which values count, were refined after results on those cases had been seen, though nothing was fitted to them. Formation energies were checked only for 8 interstitial 3d metals in Si, and were 0.43 eV (16%) from measured ones on average, and mostly too low.", "formation_energies": "They are VASP's, and aren't shifted to our DFT code's, since no repeat in that code gave one. Only one of the host's elements is set by our DFT code's formation energy of the host. VASP's PAW files here are lighter, and on 247 binary compounds such files' formation energies differed from our DFT code's by 2% on average, but by up to 0.6 eV an ion in oxides."}, "values": {"stable_charges": null, "transition_levels": null, "formation_energy_with_fermi_level_at_valence_band_top_eV": null, "formation_energy_with_fermi_level_in_mid_gap_eV": null}}, "HSE06": {"method": {"name": "HSE06 supercell at one k-point, with the atoms relaxed from where r²SCAN+rVV10 left them after a search in PBEsol, and corrected for its size", "program": "Our DFT code, after the semilocal runs in VASP 6.6.1, with our own scripts for the search, the relaxations and the size correction", "known_error": "As it's run here, against 9 measured levels of interstitials (all in Si or Ge), this method was 0.13 eV off on average, or 12% of the gap (28% at worst), where guessing mid-gap is 26% off. Any that it didn't find in the gap (2) count as at its edge. That missed our pass mark, since it lacked over a fifth of the levels. It gave no value for 1 more. The tests of the method as it's run here weren't blind: the calculation, and our rules for which values count, were refined after results on those cases had been seen, though nothing was fitted to them."}, "values": {"stable_charges": null, "transition_levels": null}}, "DD-RSH-CAM": {"method": {"name": "DD-RSH-CAM supercell at one k-point, with the atoms relaxed from where r²SCAN+rVV10 left them after a search in PBEsol, and corrected for its size", "program": "Our DFT code, after the semilocal runs in VASP 6.6.1, with our own scripts for the search, the relaxations and the size correction", "known_error": "As it's run here, against 9 measured levels of interstitials (all in Si or Ge), this method was 0.23 eV off on average, or 20% of the gap (54% at worst), and mostly too high, where guessing mid-gap is 26% off. Any that it didn't find in the gap (2) count as at its edge. That missed our pass mark, since it lacked over a fifth of the levels. It gave no value for 1 more. The tests of the method as it's run here weren't blind: the calculation, and our rules for which values count, were refined after results on those cases had been seen, though nothing was fitted to them."}, "values": {"stable_charges": null, "transition_levels": null}}}, "agreement": "No functional gave this defect settled charges or levels, so there are none to compare.", "explaining_quantities": {"about": "These are for the first supercell, and the charges that came out stable, except those whose energy is only an estimate. Each functional relaxes from the last one's structure, and stops once it's predicted to gain under 8 meV more (16 in r²SCAN, after its first step), so distances may be a few hundredths of an Å off its own minimum, or still the last one's. One k-point can split bonds that should be equal, by as much as 6% for a soft centre in a narrow gap, and so a splitting of that size doesn't show a real distortion. A guest's move off its site may be false too. Orbitals are Kohn–Sham ones at the supercell's one k-point, which misses the band edges, and count from that functional's own valence-band top with no correction for the cell's charge, so they aren't transition levels. The nearest atoms needn't all be bonded.", "host_band_edges_on_r²SCAN+rVV10's_structure_with_the_mean_potentials_aligned": {"r²SCAN+rVV10": {"valence_band_top_eV": 0.0, "conduction_band_bottom_eV": 1.1}, "HSE06": {"valence_band_top_eV": -0.16, "conduction_band_bottom_eV": 1.3}}, "r²SCAN+rVV10": {"moments_and_shares": "within VASP's atomic spheres", "by_charge": {"+1": {"is_settled": false, "nearest_atoms_Å": {"S": [2.68], "Ge": [2.98, 2.98, 3.02], "Se": [3.14, 3.15, 3.18]}, "largest_move_of_a_host_atom_Å": 1.11, "the_cell's_moment_μB": 0, "highest_filled_orbital": {"eV": -0.01, "percent_on_the_guest": 0}, "lowest_empty_orbital": {"eV": 1.21, "percent_on_the_guest": 1}}, "-1": {"is_settled": false, "nearest_atoms_Å": {"S": [2.94, 3.08], "Ge": [2.96, 3.0, 3.21, 3.6], "Se": [3.12, 3.14, 3.18, 3.56]}, "largest_move_of_a_host_atom_Å": 1.97, "the_cell's_moment_μB": 0, "highest_filled_orbital": {"eV": 0.41, "percent_on_the_guest": 3}, "lowest_empty_orbital": {"eV": 1.28, "percent_on_the_guest": 0}}}}, "HSE06": {"moments_and_shares": "Hirshfeld's and Voronoi's, in our DFT code", "by_charge": {"+1": {"is_settled": false, "nearest_atoms_Å": {"S": [2.68], "Ge": [2.99, 2.99, 3.06], "Se": [3.15, 3.16, 3.18]}, "largest_move_of_a_host_atom_Å": 1.1, "the_cell's_moment_μB": 0, "highest_filled_orbital": {"eV": 0.0, "percent_on_the_guest": 0}, "lowest_empty_orbital": {"eV": 1.58, "percent_on_the_guest": 1}}, "-1": {"is_settled": false, "nearest_atoms_Å": {"S": [2.95, 3.12], "Ge": [2.98, 3.02, 3.25, 3.61], "Se": [3.14, 3.16, 3.19, 3.59]}, "largest_move_of_a_host_atom_Å": 1.98, "the_cell's_moment_μB": 0, "highest_filled_orbital": {"eV": 0.46, "percent_on_the_guest": 2}, "lowest_empty_orbital": {"eV": 1.66, "percent_on_the_guest": 0}}}}, "DD-RSH-CAM": {"moments_and_shares": "Hirshfeld's and Voronoi's, in our DFT code", "by_charge": {"+1": {"is_settled": false, "nearest_atoms_Å": {"S": [2.68], "Ge": [2.99, 2.99, 3.07], "Se": [3.14, 3.16, 3.18]}, "largest_move_of_a_host_atom_Å": 1.1, "the_cell's_moment_μB": 0, "highest_filled_orbital": {"eV": 0.01, "percent_on_the_guest": 0}, "lowest_empty_orbital": {"eV": 1.54, "percent_on_the_guest": 1}}, "-1": {"is_settled": false, "nearest_atoms_Å": {"S": [2.94, 3.11], "Ge": [2.98, 3.02, 3.25, 3.61], "Se": [3.14, 3.16, 3.19, 3.58]}, "largest_move_of_a_host_atom_Å": 1.99, "the_cell's_moment_μB": 0, "highest_filled_orbital": {"eV": 0.45, "percent_on_the_guest": 2}, "lowest_empty_orbital": {"eV": 1.62, "percent_on_the_guest": 0}}}}}, "structure": {"host": {"relaxed_in": "r²SCAN+rVV10", "relaxed_by": "our DFT code", "cell": {"a": 5.879, "b": 5.879, "c": 11.485, "alpha": 101.76, "beta": 102.22, "gamma": 100.71}, "sites": [["Ge", "2i", 0.1277, 0.246, 0.1248], ["Ge", "2i", 0.2418, 0.616, 0.6208], ["Ge", "2i", 0.2437, 0.8702, 0.3798], ["Ge", "2i", 0.3627, 0.2547, 0.8678], ["Se", "2i", 0.2075, 0.697, 0.1512], ["Se", "2i", 0.2975, 0.8064, 0.8498], ["Se", "2i", 0.3033, 0.2989, 0.3545], ["S", "2i", 0.1889, 0.2112, 0.6502]], "starting_structure": "an ordered model of a disordered alloy, made by putting other elements into a structure from the Materials Project or the Crystallography Open Database and relaxing it with the learned potential PET-OMat"}, "defect_in_r²SCAN+rVV10": {"supercell_vectors_Å": [[-11.759, 0.017, -0.021], [3.539, -2.952, -10.849], [-3.71, -11.548, 0.007]], "the_16_nearest_atoms_from_the_guest_by_charge_Å": {"+1, not settled": [["S", 1.89, -1.64, -0.96], ["Ge", -2.77, -0.48, 0.98], ["Ge", 0.02, 2.86, 0.84], ["Ge", -0.16, 0.18, 3.01], ["Se", 0.67, 1.79, -2.49], ["Se", -2.41, 2.02, -0.02], ["Se", -1.64, -1.03, -2.52], ["Ge", 0.65, -0.53, -3.38], ["Se", -0.02, -2.37, 2.97], ["S", 2.24, 0.49, 3.05], ["Se", 3.61, 1.66, -0.28], ["Se", -1.02, -3.87, -0.31], ["Ge", 3.92, -0.92, -0.08], ["Ge", 1.58, -3.76, -0.1], ["Ge", -2.61, 2.12, -2.58], ["Ge", 2.29, 2.89, 2.73]], "-1, not settled": [["S", -0.74, 2.72, 0.82], ["Ge", 0.48, -2.38, 1.7], ["Ge", 1.03, 1.32, -2.48], ["S", -1.43, 0.83, -2.6], ["Se", -3.01, -0.31, 0.74], ["Se", 2.93, -0.69, 0.88], ["Se", -0.11, -0.04, 3.18], ["Ge", -1.51, -1.62, -2.32], ["Se", 1.81, -1.9, -2.4], ["Ge", 3.04, 1.87, 0.5], ["Ge", -3.13, 2.23, 0.51], ["Ge", -0.16, 2.42, 3.19], ["Ge", -2.49, -0.74, 3.23], ["Ge", -1.56, -3.84, 0.13], ["S", 0.85, -4.15, 0.23], ["Se", 2.39, 2.47, 2.95]]}}}, "notes": {"on all the methods": ["Charges from +1 to −1 were calculated, in a supercell of 64 atoms whose images lie 11.8 Å apart. There, at one mean-value k-point, away from Γ, VASP relaxed 37 defect structures with PBEsol, and then, with r²SCAN+rVV10, the best at each charge that the defect held. A relaxation stops, often at its first step in the second functional, once it is predicted to gain under 4 meV more in the first or 8 meV in the second (16 after its first step), and that gain is counted. One that runs out of steps may have up to 50 meV left. The size correction (after Kumagai and Oba) uses a static permittivity of 17 to 22 by axis.", "At a charge of 0 at least one starting structure didn't settle, or moved atoms too far out for this cell, and is left out. At a charge of −1 the defect has more electrons than its kind usually holds. The extra electrons may be trapped on the host's atoms beside it, and no run shows whether they would be lower if trapped far away.", "Only its likeliest places were calculated, so a lower one may have been missed.", "A guest that takes a host atom's site, and leaves that atom between the others, can count as this defect too, but the search often misses such forms. The values aren't compared with those of the two as separate defects, which may cost less.", "At a charge of −1 it has pushed one Ge so far that it may have taken that atom's site, and left that atom as the interstitial. The two may then cost less apart.", "Only the nearest neighbours are listed, so longer bonds may be left out.", "Every value leaves out spin–orbit coupling, which in r²SCAN+rVV10 hardly changes the host's gap.", "The host was relaxed with its symmetry kept. On a coarser k-mesh that both codes took, VASP's gap with the supercell's PAW files differs from our DFT code's in HSE06 by −0.006 eV (−0.4%), and in DD-RSH-CAM by +0.026 eV (+1.8%).", "DD-RSH-CAM's share of exact exchange comes from the electronic permittivity in r²SCAN, and wasn't made self-consistent. Fitted to the screening in the random-phase approximation on r²SCAN's bands, its inverse range is 1.24 Å⁻¹.", "The search can miss a lower structure. In the quickest 59 settled defects of a random sample, twelve further random starting structures at each charge that they held lowered the least energy at some Fermi level by over 0.1 eV in 8, in r²SCAN's first supercell, and by up to 1.3 eV (26% of that gap). This record's search had no such random structures.", "These energies are the first supercell's alone, at one k-point. ", "To scale any error here, 0.1 eV is 6.9% of this crystal's gap in HSE06. The tests and other runs of ours that the methods' notes cite mostly used earlier builds of the programs."], "on r²SCAN+rVV10": ["The band edges are HSE06's, by our DFT code, 1.5 eV apart, with the top placed by VASP. Aligned by the mean electrostatic potential, HSE06's valence-band top lies 0.16 eV below r²SCAN+rVV10's, and its conduction-band bottom 0.19 eV above r²SCAN+rVV10's, whose gap is 1.10 eV with the supercell's settings. Unless it is said below, a deep level stays put while those edges move, so its depth changes by that edge's shift.", "The defect's levels aren't settled, since at a charge of 0 a rearrangement reached the far half of the cell. Started from the same rearrangement, the perfect supercell gains nothing that matters in PBEsol, so the rearrangement is the defect's own, and reaches too far for this cell.", "The study goes on without counting those runs of the defect, so none of the numbers below is settled. That leaves no calculated state at a charge of 0, though one there may be stable. It may lie far lower, so any formation energy below may be far too high, and any charge beyond those that were calculated is a guess. As the Fermi level rises through the gap, the defect's charge goes from +1 to −1. (+1/−1) isn't settled: at a charge of 0, a state that holds its electron may be missing. Whatever that state's energy, the charges +1 and −1 cross 0.83 eV above the valence-band top and 0.63 eV below the conduction-band bottom, so the donor level is at least that deep. The charge of −1 may not be stable at all, since the state at a charge of 0 may lie lower.", "At a charge of +1, it has 1 S at 2.68 Å, 3 Ge at 2.98 to 3.02 Å and 3 Se at 3.14 to 3.18 Å, and 2 Ge atoms have moved 1.0 to 1.1 Å away from it. At a charge of −1, it has 2 S at 2.94 to 3.08 Å, 3 Ge at 2.96 to 3.21 Å and 4 Se at 3.12 to 3.56 Å, and one Ge atom has moved 2.0 Å away from it.", "Formation energy, not settled: 0.75 eV with the Fermi level in mid-gap (0.02 eV at the valence-band top and 0.22 eV at the conduction-band bottom), with chemical potentials of zero.", "These further numbers aren't settled. With a calculated band mass of 0.28 free-electron masses, a hydrogen-like model would bind the electron at a charge of 0 by roughly 0.011 eV.", "The formation energies count from the elements at 0 K, and not from a real growth, since a compound that limits that is held out so that predictions can be checked on it. So they don't tell how readily the defect forms, and may be below zero."], "on HSE06": ["The defect's levels aren't settled, since at a charge of 0 a rearrangement reached the far half of the cell. Started from the same rearrangement, the perfect supercell gains nothing that matters in PBEsol, so the rearrangement is the defect's own, and reaches too far for this cell. The study goes on without counting those runs of the defect, so none of the numbers below is settled. That leaves no calculated state at a charge of 0, though one there may be stable. It may lie far lower, so any formation energy below may be far too high, and any charge beyond those that were calculated is a guess.", "Our DFT code then relaxed the perfect cell and two of the defect's structures in HSE06, on the same lattice but without dispersion forces. The perfect cell's atoms moved by up to 0.02 Å, which gained 0.02 eV, and the defect's structures were given the same moves beforehand. The valence-band top and the gap of 1.47 eV are HSE06's by our DFT code for the crystal's own cell, whose atoms were relaxed likewise, but on a k-mesh and with its symmetry kept. That widened the gap by 0.01 eV.", "At each structure's end our DFT code searched for a lower electronic state, with the net spin free. The atoms were held in that search, so it can miss a state that is lower only once they have moved. For the states that count it found none more than 0.03 eV lower.", "As the Fermi level rises through the gap, the defect's charge goes from +1 to −1. (+1/−1) isn't settled: at a charge of 0, a state that holds its electron may be missing. Whatever that state's energy, the charges +1 and −1 cross 0.92 eV above the valence-band top and 0.54 eV below the conduction-band bottom, so the donor level is at least that deep. The charge of −1 may not be stable at all, since the state at a charge of 0 may lie lower.", "Counting from the valence-band top, the study from r²SCAN+rVV10's energies, in HSE06's gap of 1.46 eV on r²SCAN's structure, has (+1/−1) unsettled at 0.83 eV.", "At a charge of +1, it has 1 S at 2.68 Å, 3 Ge at 2.99 to 3.06 Å and 3 Se at 3.15 to 3.18 Å, and 2 Ge atoms have moved 1.0 to 1.1 Å away from it. At a charge of −1, it has 2 S at 2.95 to 3.12 Å, 3 Ge at 2.98 to 3.25 Å and 4 Se at 3.14 to 3.59 Å, and one Ge atom has moved 2.0 Å away from it.", "The defect's own relaxation in HSE06 gained 0.02 eV at +1 and 0.03 eV at −1."], "on DD-RSH-CAM": ["The defect's levels aren't settled, since at a charge of 0 a rearrangement reached the far half of the cell. Started from the same rearrangement, the perfect supercell gains nothing that matters in PBEsol, so the rearrangement is the defect's own, and reaches too far for this cell. The study goes on without counting those runs of the defect, so none of the numbers below is settled. That leaves no calculated state at a charge of 0, though one there may be stable. It may lie far lower, so any formation energy below may be far too high, and any charge beyond those that were calculated is a guess.", "Our DFT code then relaxed the perfect cell and two of the defect's structures in DD-RSH-CAM, on the same lattice but without dispersion forces. The perfect cell's atoms moved by up to 0.02 Å, which gained 0.01 eV, and the defect's structures were given the same moves beforehand. The valence-band top and the gap of 1.41 eV are DD-RSH-CAM's by our DFT code for the crystal's own cell, whose atoms were relaxed likewise, but on a k-mesh and with its symmetry kept. That hardly changed the gap. DD-RSH-CAM's share of exact exchange falls from 100% at short range to 8% at long range, which is the inverse of the crystal's electronic permittivity, and is half way between at 0.4 Å.", "At each structure's end our DFT code searched for a lower electronic state, with the net spin free. The atoms were held in that search, so it can miss a state that is lower only once they have moved. For the states that count it found none more than 0.03 eV lower.", "As the Fermi level rises through the gap, the defect's charge goes from +1 to −1. (+1/−1) isn't settled: at a charge of 0, a state that holds its electron may be missing. Whatever that state's energy, the charges +1 and −1 cross 0.93 eV above the valence-band top and 0.48 eV below the conduction-band bottom, so the donor level is at least that deep. The charge of −1 may not be stable at all, since the state at a charge of 0 may lie lower.", "Counting from the valence-band top, the study from r²SCAN+rVV10's energies, in HSE06's gap of 1.5 eV, has (+1/−1) unsettled at 0.83 eV.", "At a charge of +1, it has 1 S at 2.68 Å, 3 Ge at 2.99 to 3.07 Å and 3 Se at 3.14 to 3.18 Å, and 2 Ge atoms have moved 1.0 to 1.1 Å away from it. At a charge of −1, it has 2 S at 2.94 to 3.11 Å, 3 Ge at 2.98 to 3.25 Å and 4 Se at 3.14 to 3.58 Å, and one Ge atom has moved 2.0 Å away from it.", "The defect's own relaxation in DD-RSH-CAM gained 0.02 eV at +1 and 0.03 eV at −1."]}, "run_times": ["HSE06 single point, with a search for lower states, in our DFT code (64 atoms): 206 s on 8 vCPUs (AMD EPYC).", "HSE06 relaxation, with a search for lower states, in our DFT code, 3 runs (64 to 65 atoms): 131 to 473 s each on 8 vCPUs (AMD EPYC).", "HSE06 band edges of the host in our DFT code (16 atoms): 18 s on 16 vCPUs (AMD EPYC).", "HSE06 relaxation of the host's own cell in our DFT code (16 atoms): 236 s on 8 vCPUs (Intel Xeon).", "HSE06 band edges of the host in our DFT code (16 atoms): 35 s on 8 vCPUs (AMD EPYC).", "DD-RSH-CAM single point, with a search for lower states, in our DFT code (64 atoms): 311 s on 8 vCPUs (AMD EPYC).", "DD-RSH-CAM relaxation, with a search for lower states, in our DFT code, 3 runs (64 to 65 atoms): 286 to 1,568 s each on 8 vCPUs (AMD EPYC, Intel Xeon).", "DD-RSH-CAM band edges of the host in our DFT code (16 atoms): 32 s on 16 vCPUs (AMD EPYC).", "DD-RSH-CAM relaxation of the host's own cell in our DFT code (16 atoms): 495 s on 8 vCPUs (Intel Xeon).", "DD-RSH-CAM band edges of the host in our DFT code (16 atoms): 177 s on 8 vCPUs (Intel Xeon)."]}